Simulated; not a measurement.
{"formula": "CrAu5", "space_group": "Cmmm", "property": "magnetic moments under pressure", "method": {"name": "r²SCAN, from cells of slightly less and more volume with the shape and atoms relaxed, at 0 K", "program": "dft", "known_error": "In our tests of r²SCAN on three strongly magnetic metals, the net moment's fall with pressure was within 12% of the measured one in two of them, but three times too small in YFe₂, and in 29 crystals whose d ln m/d ln V was 1 or more, another meta-GGA found no magnetic order in half, and typically differed by a factor of two in the rest."}, "notes": ["The values leave out spin–orbit coupling.", "The remaining notes are on the crystal's structure and ground state.", "r²SCAN puts the magnetic metals Cr, Fe and Co too low in energy beside many of their compounds, so one that has been made can seem unstable, most of all where that element is among its competing phases.", "r²SCAN can give a metal moments that are too large, or that the real one lacks, and can choose the wrong order."], "values": {"log_moment_slope_with_log_volume": 0.15, "hydrostatic_bulk_modulus_GPa": 143}, "structure": {"cell": {"a": 4.147, "b": 12.376, "c": 4.02}, "sites": [["Cr", "2a", 0, 0, 0], ["Au", "2c", 0.5, 0, 0.5], ["Au", "4i", 0, 0.3366, 0], ["Au", "4j", 0, 0.1636, 0.5]], "relaxed_in": "r²SCAN", "starting_structure": "a calculated one from the Alexandria database"}, "ground_state": {"method": "r²SCAN", "program": "dft", "energy_above_hull_meV_per_atom": 10, "magnetic_order": "antiferromagnetic"}, "notes_on_the_results": {"notes": ["With 2% less and more volume (steps of 0.02 in ln V), and the shape and atoms relaxed, in the same magnetic order, the pressure changes by +3.03 and −2.70 GPa, which is a bulk modulus of 143 GPa. Each 1% of volume changes a by 0.38%, b by 0.34% and c by 0.28%.", "The integral of the spin density's size, which is 0.77 μB per atom, changes by −0.30% when squeezed and by +0.29% when stretched, so d ln m/d ln V is 0.15."]}, "run_times": {"this_property": ["r²SCAN relaxation in a fixed cell, 8 runs (12 atoms, 432 k-points, spin-polarised): from 16 s to 27 s (both of those: 3 steps) on 16 vCPUs (AMD EPYC), summing to 2.8 min."]}}